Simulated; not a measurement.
{"step": "TiCpCl2* → TiCl2* + (Cp)*", "abbreviations": {"Cp": "cyclopentadienyl, C5H5"}, "face": "C54-TiSi₂(131)", "about": "Part of a network of reactions for the thermal atomic layer deposition of TiSi2 on itself. The slab was cut from the crystal at rev-vdW-DF2's lattice (a = 4.805, b = 8.267, c = 8.541 Å), and is 7.5 Å thick, with its lowest 50% of atoms held and Si and Ti outermost. In rev-vdW-DF2 its surface energy is 10% above that of the lowest face that was tried, (111), at chemical potentials midway between those of the film's equilibria with its two neighbouring solids. In rev-vdW-DF2's tests of this slab with Cl, CO and an adatom, a finer k-mesh than the energies' moved an energy of adsorption by up to 0.01 eV (0.8%), a wider cell (where the site was the same) by 0.008 eV (0.5%), and more held layers by 0.01 eV (0.7%), where the percentages are of those energies' mean size. By rev-vdW-DF2's static energies this ending would take up more Si even at the film's Si-poor limit, so a lone fragment here binds to a face that would probably be partly covered. The film is taken to be this form of the crystal, though it may grow in another, or be amorphous.", "method": "Plane-wave PAW DFT in our DFT code. rev-vdW-DF2 made the structures and vibrations, from starts that learned potentials proposed, and r²SCAN+rVV10, optB88-vdW and RPBE are single points on those structures. optB88-vdW is close kin to rev-vdW-DF2, so their agreement shows little, and RPBE has no dispersion, so it binds large fragments too weakly. A star marks what is adsorbed. Each fragment is alone in its cell on a clean face, where a film that grows is crowded and rough. Energies are electronic, with no zero-point energy unless they say so. The slab is Ti24Si48, with its lowest 36 atoms held, in a cell of 1.11 nm² by 25 Å, with a dipole correction. Its k-mesh is 2×2 shifted for structures and 3×3 shifted for energies, which are extrapolated from a Gaussian smearing of 0.2 eV. Each energy had a search for lower electronic states. rev-vdW-DF2's also tested for a magnet, and the other methods have spin only where it found one. Wavenumbers are with the slab held still, so by the reduced mass the stretch of a bond to one of its atoms is too low, by up to about half where that atom is much the lighter. Reactants and products are each at their lowest found, and apart, from runs that aren't among those timed here. Atoms count as bonded within 1.22 times the sum of their covalent radii plus 0.1 Å, and hollows of different stacking aren't told apart.", "search": "The learned potential PET-MAD began 32 scans, and refined the lowest, which it also tried at 24 other places. Another learned potential climbed from 32 copies of the lowest tops. DFT tried 2 of the lowest paths, and a lower one may exist. Moves between sites and conformers are taken to be faster than the step. One calculator jumped between all these structures, which is the likely cause of any warning on its trajectory's energy.", "known_errors": ["Against 15 barriers of small molecules on Ru, Rh, Ir and NiAl, derived from measurements (three are those of functionals that match molecular beams, one of them RPBE), the mean absolute error was 0.41 eV (46% of the mean size) in rev-vdW-DF2, 0.50 (55%) in r²SCAN+rVV10, 0.35 (39%) in optB88-vdW and 0.16 (18%) in RPBE. On average rev-vdW-DF2 put the 7 from the gas 0.56 eV (77%) too low, the 5 splittings on the surface 0.29 eV (31%) too low and the 3 recombinations 0.28 eV (22%) too high. In rev-vdW-DF2, 29 differences between them of over 0.2 eV (0.87 on average) were 58% off, and 86% had the right sign. So rev-vdW-DF2 missed our pass mark (0.2 eV and 25%, with differences under 50% off and 85% right in sign). RPBE met it. Trends between faces are barely tested. No measured case had a halogen, a precursor or a large ligand, or was on Mo or a silicide.", "In all 26 whole reactions that were checked against tabulated enthalpies (of metal halides, carbonyls and RuO₄), all four methods put the way from the gaseous precursor to the film too far uphill, by a mean 1.6 to 1.9 eV a molecule (47% to 57% of the mean size). Their spread doesn't show this error, and how it's shared among the steps is unknown.", "A random 162 steps were searched again on PET-MAD alone, about three times as hard and from another seed. In rev-vdW-DF2 its top was over 0.1 eV lower (about 14% of a typical barrier) in 24, and that much higher in 11. Only 10 of the lower ones were converged saddles that lead to the products, and those were at most 0.5 eV lower.", "As a test of the program alone, VASP made r²SCAN+rVV10 single points on the same structures for 1099 steps of smaller fragments without spin. Its barriers differed from our DFT code's by a mean 0.004 eV (0.6% of their mean size), and by at most 0.03."], "outcome": "The top is a saddle that was converged on DFT's forces, with a negative curvature along its mode. DFT relaxations from its two sides gave the structures before and after it. Those could stop at 0.05 eV/Å, so either may be a shelf and no true minimum. It's the highest point of a path of several stages, not all of which DFT followed.", "top_above_the_reactants_eV": {"rev-vdW-DF2": 1.24, "r²SCAN+rVV10": 1.31, "optB88-vdW": 1.23, "RPBE": 1.33, "range": "0.10 eV, 8% of their mean size (0.08 eV without RPBE)"}, "reaction_energy_eV": {"rev-vdW-DF2": -0.27, "r²SCAN+rVV10": -0.16, "optB88-vdW": -0.22, "RPBE": -0.14, "range": "0.13 eV, 66% of their mean size (0.11 eV without RPBE)", "signs": "agree"}, "rates": {"about": "By transition-state theory, at kT/h over the highest in free energy of the top and the two sides, with no tunnelling, diffusion or count of equivalent paths. Where two fragments meet, a constant is per site, and is to be multiplied by both coverages. The adsorbate's atoms vibrate harmonically on a rigid slab, with imaginary modes and those under 50 cm⁻¹ raised to that, which understates the entropy of what is loosely bound.", "°C": [200, 300, 400], "forward": {"rev-vdW-DF2_zero_point_change_to_the_top_eV": -0.05, "rev-vdW-DF2_prefactor_over_the_top_at_300_°C_per_s": "1.2e+13", "log10_rate_constant_per_s": {"rev-vdW-DF2": [0.4, 2.6, 4.2], "r²SCAN+rVV10": [-0.4, 2.0, 3.7], "optB88-vdW": [0.4, 2.7, 4.3], "RPBE": [-0.6, 1.8, 3.5], "range": [1.0, 0.9, 0.8], "range_without_RPBE": [0.8, 0.7, 0.6]}}, "backward": {"rev-vdW-DF2_zero_point_change_to_the_top_eV": -0.03, "rev-vdW-DF2_prefactor_over_the_top_at_300_°C_per_s": "1.1e+13", "log10_rate_constant_per_s": {"rev-vdW-DF2": [-2.7, 0.0, 2.0], "r²SCAN+rVV10": [-2.4, 0.3, 2.2], "optB88-vdW": [-2.2, 0.5, 2.4], "RPBE": [-2.4, 0.3, 2.2], "range": [0.5, 0.5, 0.4], "range_without_RPBE": [0.5, 0.5, 0.4]}}}, "in_rev-vdW-DF2": {"apart": {"TiCpCl2*": "Ti to 3 Si and 2 Ti; Cl to 1 Ti (×2)", "TiCl2*": "Ti to 3 Si and 2 Ti; Cl to 1 Ti (×2)", "(Cp)*": "C to 1 Ti (×5)"}, "along_the_path": {"before": {"eV_against_the_top_on_the_structures_mesh": -0.17, "parting_Ti1–C4_Å": 2.4, "bonded": "Ti to 2 Si and 3 Ti; C to 1 Ti (×5); Cl to 1 Ti"}, "top": {"eV_against_the_top_on_the_structures_mesh": 0.0, "parting_Ti1–C4_Å": 3.28, "bonded": "Ti to 3 Si and 2 Ti; C to 1 Ti (×5); Cl to 1 Ti"}, "after": {"eV_against_the_top_on_the_structures_mesh": -0.06, "parting_Ti1–C4_Å": 3.93, "bonded": "Ti to 1 Si and 2 Ti; C to 1 Ti (×5); Cl to 1 Ti"}}, "at_the_top": {"bonds_to_the_slab_Å": {"Ti1–Ti(s)": [2.49, 3.1], "Ti1–Si(s)": [2.77, 2.93, 3.0], "C2–Ti(s)": [2.41], "C4–Ti(s)": [2.41], "C6–Ti(s)": [2.42], "C8–Ti(s)": [2.42], "C10–Ti(s)": [2.43], "Cl13–Ti(s)": [2.39]}, "own_bonds_Å": {"C2–C4": 1.42, "C4–C6": 1.42, "C6–C8": 1.42, "C2–C10": 1.42, "C8–C10": 1.42, "Ti1–Cl12": 2.24, "Ti1–Cl13": 2.43}, "bader_charge_e": -0.45, "bader_charges_e": {"Ti1": 1.3, "C2": -0.13, "C4": -0.14, "C6": -0.14, "C8": -0.13, "C10": -0.15, "Cl12": -0.62, "Cl13": -0.66}, "work_function_eV": {"clean": 4.38, "with_it": 4.67}, "d_band_centre_of_the_bonded_atoms_when_clean_eV": 1.04, "moment_of_the_cell_μB": 0.94, "largest_move_of_a_slab_atom_Å": 0.38, "wavenumbers_cm-1": "26i 43 53 70 88 98 103 120 168 212 229 273 284 291 396 577 587 760 783 799 811 819 870 882 972 996 1032 1043 1115 1227 1346 1357 1405 1411 3084 3121 3132 3143 3148", "structure_Å": "Ti1 0.00 0.00 1.58; C2 -4.23 0.57 2.40; H3 -4.16 1.65 2.49; C4 -3.14 -0.34 2.48; H5 -2.12 -0.06 2.74; C6 -3.65 -1.67 2.42; H7 -3.07 -2.58 2.50; C8 -5.06 -1.58 2.31; H9 -5.75 -2.42 2.31; C10 -5.42 -0.21 2.32; H11 -6.43 0.18 2.40; Cl12 1.08 -1.15 3.17; Cl13 -0.50 2.23 2.39; Si(s) -1.98 0.65 -0.58; Ti(s) 0.54 -0.42 -0.81; Ti(s) -0.48 2.65 0.04; Si(s) -1.48 -1.75 0.02; Si(s) 2.08 1.36 0.03; Ti(s) -4.13 -0.60 0.30"}}, "run_times": ["a search for a fragment's poses with the learned potential PET-MAD (85 atoms): 991 s on 16 vCPUs (Intel Xeon).", "a search for a step's saddles with the learned potential PET-MAD (85 atoms): 2,325 s on 16 vCPUs (AMD EPYC).", "rev-vdW-DF2 search for a saddle and its ends in our DFT code, with the learned potential PET-MAD choosing the steps, 2 runs (85 atoms): 659 to 767 s each on 16 vCPUs (Intel Xeon).", "rev-vdW-DF2 relaxation of a slab in our DFT code (72 atoms): 31 s on 16 vCPUs (AMD EPYC).", "rev-vdW-DF2 single point on a slab in our DFT code, with a search for lower electronic states, 4 runs (72 to 85 atoms): 14 to 344 s each on 16 vCPUs (AMD EPYC).", "r²SCAN+rVV10 single point on a slab in our DFT code, with a search for lower electronic states, 3 runs (72 to 85 atoms): 104 to 426 s each on 16 vCPUs (AMD EPYC).", "optB88-vdW single point on a slab in our DFT code, with a search for lower electronic states, 3 runs (72 to 85 atoms): 31 to 310 s each on 16 vCPUs (AMD EPYC, Intel Xeon).", "RPBE single point on a slab in our DFT code, with a search for lower electronic states, 3 runs (72 to 85 atoms): 40 to 286 s each on 16 vCPUs (AMD EPYC, Intel Xeon).", "searches for saddles and their ends with a learned potential, and not DFT (85 atoms): 24 s on one shared H100.", "rev-vdW-DF2 force constants of an adsorbate by finite differences in our DFT code, 6 runs (85 atoms): 338 to 815 s each on 16 vCPUs (AMD EPYC, Intel Xeon)."]}